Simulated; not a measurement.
{"formula": "MgCl2", "space_group": "P-3m1", "property": "phonon spectrum", "method": {"name": "harmonic phonons by finite displacements in r²SCAN+rVV10", "program": "The DFT code for the forces and phonopy 4.13 for the interpolation, with our own scripts for the force constants and sums", "known_error": "In our tests of r²SCAN on insulators without moments, the highest optical frequency at Γ, without any longitudinal shift, was typically 1.3% from the measured one (91 crystals) and the entropy at 298 K 1.2% (62), with nine in ten within about 6 and 4%, but one soft polar mode was 30% too low."}, "notes": ["The force constants are from frozen waves at 14 distinct wavevectors, on a superlattice that is at least 17 Å across.", "The LO–TO splitting is from Born charges and ε∞ found by perturbation theory with r²SCAN.", "The optical frequencies at Γ are without the shift of the longitudinal modes.", "The sums over the modes are given whether or not the crystal survives to each temperature, and leave out anharmonicity and thermal expansion.", "An instability between the calculated wavevectors could be missed, as could a weak one to a uniform strain.", "The Debye temperature is that of a Debye spectrum with the same mean frequency, and can lie far from the usual one, which rests on the sound waves.", "The dispersion's lines are in the reciprocal axes of the conventional cell, and run from Γ up to the wave that doubles the primitive cell. A point with * is interpolated, which is least sure for the lowest branches, and can make a real mode imaginary. At ζ = 0 the longitudinal modes have their shift for that direction.", "The remaining notes are on the crystal's structure and ground state.", "The gap of a halide in r²SCAN+rVV10 is typically 25 to 35% too narrow, by our tests."], "values": {"has_imaginary_modes": false, "highest_frequency_cm-1": 402, "optical_frequencies_at_gamma_cm-1": [163, 163, 247, 254, 254, 351], "highest_longitudinal_frequency_at_gamma_cm-1": 401, "frequencies_at_zone_boundary_cm-1": {"A": [29, 29, 61, 159, 159, 238, 255, 255, 402], "L": [112, 132, 153, 182, 198, 243, 258, 261, 353], "M": [116, 135, 148, 184, 200, 240, 257, 262, 360]}, "dispersion_cm-1": {"(ζ, 0, 0)": {"ζ = 0": [0, 0, 0, 163, 163, 247, 254, 351, 372], "ζ = 1/8*": [27, 42, 75, 163, 179, 244, 255, 331, 369], "ζ = 1/4*": [60, 82, 138, 163, 206, 238, 258, 288, 365], "ζ = 3/8*": [96, 116, 157, 176, 212, 237, 258, 261, 362], "ζ = 1/2": [116, 135, 148, 184, 200, 240, 257, 262, 360]}, "(ζ, ζ, 0)": {"ζ = 0": [0, 0, 0, 163, 163, 247, 254, 351, 372], "ζ = 1/6": [70, 108, 146, 178, 194, 237, 259, 288, 355], "ζ = 1/4*": [104, 162, 171, 180, 194, 234, 249, 287, 333], "ζ = 1/3": [114, 172, 172, 200, 200, 227, 240, 305, 305], "ζ = 1/2": [116, 135, 148, 184, 200, 240, 257, 262, 360]}, "(0, 0, ζ)": {"ζ = 0": [0, 0, 0, 163, 163, 247, 254, 254, 401], "ζ = 1/8*": [12, 12, 22, 162, 162, 246, 254, 254, 401], "ζ = 1/4*": [21, 21, 42, 160, 160, 243, 255, 255, 401], "ζ = 3/8*": [27, 27, 56, 159, 159, 240, 255, 255, 402], "ζ = 1/2": [29, 29, 61, 159, 159, 238, 255, 255, 402]}}, "density_of_states": {"bin_width_cm-1": 25, "percent_of_modes": [0, 2, 4, 5, 8, 5, 16, 9, 6, 13, 13, 6, 3, 6, 4, 0, 0]}, "mean_frequency_cm-1": 205, "mean_frequency_by_element_cm-1": {"Mg": 246, "Cl": 185}, "debye_temperature_of_the_mean_frequency_K": 394, "widest_gap_cm-1": 0, "zero_point_energy_meV_per_atom": 38.2, "vibrational_free_energy_meV_per_atom": {"50 K": 38, "100 K": 35, "200 K": 20, "298 K": -5, "600 K": -124, "1000 K": -340}, "vibrational_entropy_J_per_K_mol_atoms": {"50 K": 2.2, "100 K": 8.2, "200 K": 20.1, "298 K": 28.8, "600 K": 45.4, "1000 K": 58.0}, "isochoric_heat_capacity_J_per_K_mol_atoms": {"50 K": 4.8, "100 K": 13.1, "200 K": 20.5, "298 K": 22.8, "600 K": 24.4, "1000 K": 24.7}, "isochoric_specific_heat_at_298_K_J_per_g_K": 0.718, "mean_on_site_force_constant_N_per_m": {"Mg": 99, "Cl": 81}, "rms_displacement_along_one_axis_at_298_K_Å": {"Mg": 0.122, "Cl": 0.119}, "rms_displacement_along_one_axis_at_0_K_Å": {"Mg": 0.061, "Cl": 0.056}, "rms_displacement_by_axis_at_298_K_Å": {"Mg": {"c": 0.15, "perpendicular to c": 0.106}, "Cl": {"c": 0.129, "perpendicular to c": 0.113}}}, "measured": ["Measured on MgCl2 (chloromagnesite, R-3m): heat capacity 71.38 J/(mol K) (298 K).", "Measured on MgCl2 (R-3m): heat capacity 71.4 J/(mol K) (298 K).", "Measured on MgCl2 (R-3m): standard entropy 89.5 J/(mol K) (298 K, third-law entropy).", "Measured on MgCl2 (rhombohedral, R-3m): standard entropy 89.6 J/(mol K), or 29.9 J/(K·mol of atoms) (298 K)."], "structure": {"cell": {"a": 3.622, "c": 5.83}, "sites": [["Mg", "1a", 0, 0, 0], ["Cl", "2d", "1/3", "2/3", 0.2347]], "relaxed_in": "r²SCAN+rVV10", "starting_structure": "a measured one from the Crystallography Open Database"}, "ground_state": {"method": "r²SCAN+rVV10", "program": "dft", "energy_above_hull_meV_per_atom": 0, "magnetic_order": "none"}, "notes_on_the_results": {"notes": ["The zone's boundary is listed only where a wave doubles the cell. The softest mode there has 74% of its kinetic energy on Cl and 26% on Mg, and moves the atoms mostly perpendicular to c.", "The spectrum has no gap wider than 6 cm⁻¹."]}, "run_times": {"this_property": ["r²SCAN+rVV10 single point, 23 runs: from 5 s (3 atoms, 288 k-points) to 25 s (9 atoms, 96 k-points) on 4 vCPUs (AMD EPYC), summing to 7.4 min.", "r²SCAN+rVV10 single point, 26 runs (18 atoms, 48 k-points): 8 to 12 s each on 16 vCPUs (AMD EPYC), summing to 4.6 min.", "r²SCAN DFPT permittivity and Born charges with their ground state (3 atoms, 196 k-points, further k-points of its own for the field's response): 12 s on 4 vCPUs (AMD EPYC).", "phonopy, phonon spectrum and thermal properties from given force constants (3 atoms): 2 s on 4 vCPUs (AMD EPYC).", "phonopy, phonon density of states from given force constants (3 atoms): 1 s on 4 vCPUs (AMD EPYC).", "phonopy, phonon dispersion from given force constants (3 atoms): 1 s on 4 vCPUs (AMD EPYC).", "Together these used 1.7 vCPU-hours."]}}